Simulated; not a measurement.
{"formula": "C10H9N3", "space_group": "P-1", "property": "refractive index and optical absorption", "method": {"name": "r²SCAN+rVV10 by independent particles, moved to HSE06's gap, without excitons, local fields, phonons or spin–orbit coupling", "program": "dft", "known_error": "In our tests on three crystals of molecules or rare-gas atoms the refractive index was 6 to 9% too high, partly because their relaxed cells are denser than the measured ones."}, "notes": ["Local fields, which are strong in a molecule or a molecular ion, would lower the index most along its bonds, and can halve the birefringence.", "The onsets rest on HSE06's gap, which is too narrow in such crystals, and leave out excitons, which lower a real edge and so take back much of that error, or reverse it. In our two tests, that gap lay 0.3 and 0.4 eV above the measured edge of absorption.", "The remaining notes are on the crystal's structure and ground state.", "In a crystal of molecules, the gap in r²SCAN+rVV10 was typically 35 to 45% narrower than by G₀W₀ in our tests."], "values": {"refractive_index_at_long_wavelengths": 1.84, "electronic_permittivity": 3.4, "refractive_index_at_589_nm": 1.93, "refractive_index_at_589_nm_by_polarisation": {"at 35° from c": 1.51, "at 8° from a": 1.92, "at 30° from b": 2.29}, "birefringence_at_long_wavelengths": 0.64, "birefringence_at_589_nm": 0.775, "abbe_number": 11, "onset_of_direct_absorption_at_1_per_μm_eV": 3.53, "onset_above_band_gap_eV": 0.08, "onset_of_direct_absorption_at_10_per_μm_eV": 3.64, "direct_absorption_at_589_nm_per_μm": 0, "efficiency_of_an_ideal_solar_cell_0.5_μm_thick_by_direct_absorption_percent": 1.1}, "structure": {"cell": {"a": 7.888, "b": 7.828, "c": 8.062, "alpha": 82.54, "beta": 62.74, "gamma": 73.92}, "sites": [["C", "2i", 0.063, 0.1936, 0.3406], ["C", "2i", 0.0649, 0.9294, 0.2079], ["C", "2i", 0.0846, 0.637, 0.106], ["C", "2i", 0.1422, 0.7425, 0.5974], ["C", "2i", 0.1437, 1.0045, 0.7271], ["C", "2i", 0.1617, 0.036, 0.2467], ["C", "2i", 0.2423, 0.5803, 0.4992], ["C", "2i", 0.243, 0.8428, 0.6318], ["C", "2i", 0.2638, 0.0879, 0.7597], ["C", "2i", 0.3853, 0.735, 0.0208], ["H", "2i", 0.0441, 0.3711, 0.7631], ["H", "2i", 0.0427, 0.6586, -0.0085], ["H", "2i", 0.143, 0.2684, 0.3702], ["H", "2i", 0.1937, 0.5104, 0.0843], ["H", "2i", 0.3172, 0.9873, 0.2083], ["H", "2i", 0.4002, 0.7953, 0.586], ["H", "2i", 0.4355, 0.8549, 0.9611], ["H", "2i", 0.4485, 0.6754, 0.1167], ["H", "2i", 0.4375, 0.6436, 0.9071], ["N", "2i", 0.171, 0.7755, 0.1141], ["N", "2i", 0.3181, 0.4461, 0.4198], ["N", "2i", 0.3725, 0.1445, 0.7829]], "relaxed_in": "r²SCAN+rVV10", "starting_structure": "a measured one from the Crystallography Open Database"}, "ground_state": {"method": "r²SCAN+rVV10", "program": "dft", "energy_above_hull_meV_per_atom": 256, "magnetic_order": "none"}, "notes_on_the_results": {"notes": ["Every transition is moved up by 0.75 eV, which makes the least direct gap 3.52 eV, as in HSE06. The band gap in HSE06 is 3.45 eV, and without phonons nothing is absorbed between the two.", "The transition across r²SCAN+rVV10's least direct gap, at Γ, is forbidden or nearly so: its Kane energy 2|p|²/m is under 0.01 eV. The first transition at that point whose mean Kane energy is 1 eV or more lies 0.26 eV higher.", "Some polarisation reaches 1 per μm at 3.52 eV, and at 3.74 eV all of them do, a spread of 0.23 eV. The first polarisation lies at 55° from b and the last at 26° from c, 86° apart.", "Up to 11 eV, the mean ε₂, smoothed by 0.1 eV, has peaks of 8.2 at 4.2 eV, 3.1 at 5.4 eV, 1.8 at 7.9 eV and 2.7 at 8.6 eV.", "The remaining notes are on the crystal's structure and ground state.", "Its volume ends 7% smaller than in the measured structure from which it began. The calculation leaves out thermal and zero-point expansion."]}, "run_times": {"this_property": ["HSE06 single point with band energies (44 atoms, 3×3×3 k-mesh, bands at 7 k-points): 21 s on 32 vCPUs (AMD EPYC).", "r²SCAN+rVV10 single point with independent-particle optics (44 atoms, 48 k-points, 169 bands, k·p interpolation between the k-points): 21 s on 16 vCPUs (AMD EPYC).", "r²SCAN+rVV10 single point with independent-particle optics (44 atoms, 48 k-points, 1 k-point for the optics, 62 empty bands): 19 s on 16 vCPUs (AMD EPYC).", "Together these used 22 vCPU-minutes."]}}